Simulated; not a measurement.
{"formula": "LaRu2P", "space_group": "Cmcm", "property": "electric field gradients and quadrupole couplings", "method": {"name": "r²SCAN", "program": "dft", "known_error": "In our tests on 74 crystals, none a known magnet or with a U, 83 quadrupole couplings lay typically 10% from the measured ones, but small ones can be far off, and in four salts with nearly degenerate d orbitals Fe's Mössbauer splittings were mostly 1.6 to 3 times too large."}, "notes": ["The gradients are for atoms at rest. Vzz is the tensor's principal value of largest size. A coupling is the size of eQVzz/h, for the isotope's tabulated quadrupole moment Q (Stone, IAEA, INDC(NDS)-0833, 2021). A site's number counts its element's sites in the structure's order.", "The gradients are those of the magnetic state, whose order, uneven filling of the orbitals or slight distortion can give a site a gradient or an asymmetry that the structure's symmetry forbids. Where it makes a site's atoms differ, the largest is given. An NQR line leaves out the hyperfine field of that order, which would split it."], "caution": "Some of these results are doubtful; see the notes after them.", "structure": {"cell": {"a": 4.175, "b": 17.183, "c": 4.069}, "sites": [["La", "4c", 0, 0.0999, 0.25], ["Ru", "4c", 0, 0.4602, 0.25], ["Ru", "4c", 0, 0.7506, 0.25], ["P", "4c", 0, 0.3185, 0.25]], "relaxed_in": "r²SCAN", "starting_structure": "a calculated one from the Alexandria database"}, "values": {"sites": {"La": {"Vzz_1e21_V_per_m2": -2.83, "asymmetry": 0.97, "Vzz_axis": "along b", "isotope": "139La", "quadrupole_coupling_size_MHz": 14.1, "highest_NQR_line_MHz": 2.72}, "Ru1": {"Vzz_1e21_V_per_m2": -8.64, "asymmetry": 0.6, "isotope": "101Ru", "quadrupole_coupling_size_MHz": 96.1, "highest_NQR_line_MHz": 27.2}, "Ru2": {"Vzz_1e21_V_per_m2": 4.27, "asymmetry": 0.64, "isotope": "101Ru", "quadrupole_coupling_size_MHz": 47.5, "highest_NQR_line_MHz": 13.4}, "P": {"Vzz_1e21_V_per_m2": -1.6, "asymmetry": 0.72}}}, "ground_state": {"method": "r²SCAN", "program": "dft", "energy_above_hull_meV_per_atom": 85, "magnetic_order": "antiferromagnetic", "kind_of_order_is_decided_in_this_method": false}, "notes_on_the_results": {"notes": ["At Ru1, Ru2 and P, a coarser mesh of k-points may change the gradient by up to a quarter, or by 0.04 × 10²¹ V/m² where it is small.", "Where the asymmetry is near 1, Vzz's sign and axis say little.", "The remaining notes are on the crystal's structure and ground state.", "The magnetic order is undecided, since the lowest states are too close to rank with confidence. DFT often gives a metal weak moments that the real one lacks, so this one's may not be real.", "The ground state leaves out spin–orbit coupling, which is strong on Ru, and can change or remove the moments, and with them the order and any gap."]}, "run_times": {"this_property": ["r²SCAN single point with electric field gradients, 2 runs (16 atoms, spin-polarised): 42 s (288 k-points) and 58 s (648 k-points) on 16 vCPUs (AMD EPYC)."]}}